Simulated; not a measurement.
{"case": "B in place of Ge at the interface of NiGe(212) on Ge(001)", "method": "The results below are calculated by density functional theory, and not measured. Each follows the name of its functional. The learned potential PET-MAD relaxed 278 starting structures. From its lowest, undistorted sites and displacements of the best, r²SCAN in our DFT code (PAW, 500 eV, Gaussian smearing of 0.1 eV) relaxed 33 to 0.02 eV/Å on a shifted 3×3 k-mesh, and gave the listed sites' values on 6×5. The slab has a dipole correction. Its two ends are held, at the distance that PET-MAD's relaxation or else the clean cell gave, unless r²SCAN's stress across it was over 0.3 GPa and so reset that. HSE06, also in our DFT code, ran on the whole cell at r²SCAN's structures. Its value is its difference from r²SCAN on 2×2, added to r²SCAN's. Taking that on 2×2 with another shift instead moves the energies and shifts that are given by up to 0.02 eV. For 3 of HSE06's sites our DFT code warned that a state with a gap or unpaired electrons might lie lower, which wasn't pursued. Band edges are the bulk crystal's in the same functional, placed in the cell by the potential at its atoms. For the lower density, only each region's lowest site, and any undistorted rival of a distorted one, were relaxed again by r²SCAN in a wider cell, with spin where they had it and values on 2×4. The meshes leave a change of under about 0.03 eV between the densities unresolved. A site has spin only where a moment is given. Nothing has spin–orbit coupling.", "check_against_measurements": "This method failed its check against measurements: r²SCAN missed 14 segregation and partition energies at silicides and germanides by 0.46 eV (root mean square), against 0.28 eV for guessing zero, though nearly all of those rest on one study each and about half weren't at equilibrium. Its shifts at the lowest site missed 22 measured changes in the effective barrier, mostly at unknown densities of dopant, by 0.26 eV, against 0.29 eV for guessing no change, and had the right sign for only 11 of the 15 that were 0.1 eV or more. No measurement tested the segregation energy from the semiconductor's interior, which site is lowest, the barriers themselves, or any value in HSE06 or at the lower density.", "numerical_checks": "In 24 cases at contacts, r²SCAN single points in VASP came within 0.08 eV of our DFT code's for one segregation energy each and any shift, and a finer k-mesh moved those by up to 0.04 eV. A longer search found no lower site for that energy but for a form of Se in Si that only a dense sheet can take. A slab thinner by a fifth moved four dopants' energies at one contact by up to 0.07 eV from the semiconductor's interior and 0.13 eV from the metal's.", "limits": "This is one ordered interface at 0 K, with one dopant atom in each cell. It has no steps, dislocations, vacancies, clusters or second phases, which can dominate a real sample, and nothing tests whether so much of the dopant would dissolve.", "interface": "Calculated figures here are r²SCAN's, unless another method is named. NiGe (MnP type, space group Pnma, with a = 5.31, b = 3.45 and c = 5.80 Å before straining) is laid with its (212) face on Ge(001), and its [−1 0 1] direction along the semiconductor's [1 −1 0]. The semiconductor has r²SCAN's own lattice, and the contact is strained to fit it, by +2.1% along that direction and +1.1% across it, with a shear strain of 2.2%. That leaves it under a mean tension of 3.5 GPa, which a relaxed film lacks. That stress lowers a dopant's energy inside the contact by about 0.11 eV for each 5 Å³ that it adds, and does the opposite for one that shrinks the crystal. This orientation was picked because it fits a small cell, and needn't be the one in which a real film grows. The Ge ends in a plane of 3 Ge (a whole one has 4), with 1 bond between those atoms. The next plane has 1 Ni, and the one over it 4 Ni and 4 Ge. At the interface, 1 Ni lies off the contact's own sites, and is counted with it. The bonds from the semiconductor to the contact, up to 1.2 times the sum of the covalent radii, are 10 Ge–Ni of 2.33 to 2.55 Å and 3 Ge–Ge of 2.63 to 2.83 Å. The slab has 30 Å of the semiconductor under 17 Å of the contact. The contact's far face is held on the strained crystal's sites, and is bare. Hydrogen closes every bond of the semiconductor's far face. The learned potential PET-MAD searched over where each crystal ends and how the two lie, with single atoms of Ni and Ge added or removed, and r²SCAN relaxed 10 of its lowest structures. The lowest of those was taken. Short anneals with that potential then found no lower arrangement of the same atoms. The search may have missed a lower structure, and kept only abrupt ones, so any mixing or further reaction of the two crystals is left out. The structure wasn't compared with a measured one.", "definitions": "The segregation energy is that of the cell with B on the lowest site found at the interface, less that with it on the lowest found in one side's interior, both in place of Ge. It is negative where the dopant prefers the interface, which reaches from about 3.6 Å under the boundary to 3.9 Å over it. The boundary is the height at which Ge, below, meets NiGe. The energies in sites count from that lowest site at the interface. Every cell is neutral and has one dopant, so in an interior too the dopants form a sheet. Its carriers can pass to the other side, 1 to 2 nm away, so that reference isn't a bulk crystal's at a set Fermi level. The shift is the doped cell's barrier for electrons less the clean cell's, from the electrostatic potential at the deep atoms of each side, so that it includes any band bending in the first 1 to 2 nm. The barrier for holes changes by as much the other way. A barrier lies between the Fermi level and a band edge of bulk Ge, and is negative where the Fermi level is in that band. B was also tried in place of Ni or as an interstitial, with DFT only where the potential put that near the lowest. Sites that replace different atoms are compared at the chemical potentials that the crystals Ge and NiGe set.", "warnings": ["HSE06 had a coarse k-mesh here, on which other contacts' shifts were up to about 0.1 eV off.", "In r²SCAN the fit leaves NiGe under a mean tension of 3.5 GPa, which can move a misfitting dopant's energy there by tenths of an eV from a relaxed film's.", "Some of these results are doubtful; see the notes after them."], "dopant_density_in_1e14_per_cm2": 1.55, "segregation_energy_eV": {"from the interior of Ge": {"r2SCAN": -0.36, "HSE06": -0.22}, "from the interior of NiGe": {"r2SCAN": -0.6, "HSE06": -0.62}}, "electron_barrier_shift_eV": {"r2SCAN": 0.05, "HSE06": 0.07}, "lowest_site_at_the_interface": {"relaxed_in": "r2SCAN", "place": "the second atomic layer of NiGe", "sort": "in place of Ge", "height_over_the_boundary_A": 1.6, "neighbours": "5 Ni at 2.00 to 2.10 Å", "replaces_atom": 103, "moved_off_that_site_A": 0.5, "largest_move_of_another_atom_A": 0.8}, "partition_energy_eV": {"inside NiGe less inside Ge": {"r2SCAN": 0.24, "HSE06": 0.4}}, "barriers_eV": {"r2SCAN": {"clean": {"for electrons": 0.35, "for holes": 0.01}, "doped": {"for electrons": 0.4, "for holes": -0.04}}, "HSE06": {"clean": {"for electrons": 0.61, "for holes": 0.13}, "doped": {"for electrons": 0.68, "for holes": 0.06}}}, "at_a_lower_density_in_r2SCAN": {"dopant_density_in_1e14_per_cm2": 0.78, "segregation_energy_eV": {"from the interior of Ge": -0.23, "from the interior of NiGe": -0.57}, "electron_barrier_shift_eV": 0.03, "neighbours_at_the_interface": "5 Ni at 2.01 to 2.12 Å"}, "sites": [{"relaxed_in": "r2SCAN", "place": "the interior of Ge", "sort": "in place of Ge", "height_over_the_boundary_A": -15.7, "neighbours": "4 Ge at 2.14 to 2.16 Å", "replaces_atom": 40, "counts_as_the_interface": false, "energy_eV": {"r2SCAN": 0.36, "HSE06": 0.22}, "raises_the_upper_ends_levels_against_the_lowers_by_eV": {"r2SCAN": -0.21}}, {"relaxed_in": "r2SCAN", "place": "the seventh atomic layer of Ge", "sort": "in place of Ge", "height_over_the_boundary_A": -8.6, "neighbours": "4 Ge at 2.14 to 2.16 Å", "replaces_atom": 75, "counts_as_the_interface": false, "energy_eV": {"r2SCAN": 0.28}, "raises_the_upper_ends_levels_against_the_lowers_by_eV": {"r2SCAN": -0.11}}, {"relaxed_in": "r2SCAN", "place": "the third atomic layer of Ge", "sort": "in place of Ge", "height_over_the_boundary_A": -3.0, "neighbours": "4 Ge at 2.11 to 2.17 Å", "replaces_atom": 89, "counts_as_the_interface": true, "energy_eV": {"r2SCAN": 0.19}, "electron_barrier_shift_eV": {"r2SCAN": 0.11}}, {"relaxed_in": "r2SCAN", "place": "the third atomic layer of Ge", "sort": "in place of Ge", "height_over_the_boundary_A": -2.9, "neighbours": "4 Ge at 2.11 to 2.18 Å", "replaces_atom": 94, "counts_as_the_interface": true, "energy_eV": {"r2SCAN": 0.1, "HSE06": -0.14}, "electron_barrier_shift_eV": {"r2SCAN": 0.11, "HSE06": 0.2}}, {"relaxed_in": "r2SCAN", "place": "the second atomic layer of Ge", "sort": "in place of Ge", "height_over_the_boundary_A": -1.6, "neighbours": "4 Ge at 2.12 to 2.19 Å", "replaces_atom": 85, "largest_move_of_another_atom_A": 0.6, "counts_as_the_interface": true, "energy_eV": {"r2SCAN": 0.09, "HSE06": -0.17}, "electron_barrier_shift_eV": {"r2SCAN": 0.09, "HSE06": 0.12}}, {"relaxed_in": "r2SCAN", "place": "the first atomic layer of Ge", "sort": "in place of Ge", "height_over_the_boundary_A": 0.0, "neighbours": "2 Ni at 1.98 to 2.01 Å and 1 Ge at 2.10 Å", "replaces_atom": 95, "moved_off_that_site_A": 0.4, "largest_move_of_another_atom_A": 0.7, "counts_as_the_interface": true, "energy_eV": {"r2SCAN": 0.31}, "electron_barrier_shift_eV": {"r2SCAN": 0.01}}, {"relaxed_in": "r2SCAN", "place": "the second atomic layer of NiGe", "sort": "in place of Ge", "height_over_the_boundary_A": 1.6, "neighbours": "5 Ni at 2.00 to 2.10 Å", "replaces_atom": 103, "moved_off_that_site_A": 0.5, "largest_move_of_another_atom_A": 0.8, "counts_as_the_interface": true, "energy_eV": {"r2SCAN": 0.0, "HSE06": 0.0}, "electron_barrier_shift_eV": {"r2SCAN": 0.05, "HSE06": 0.07}}, {"relaxed_in": "r2SCAN", "place": "the interior of NiGe", "sort": "in place of Ge", "height_over_the_boundary_A": 8.1, "neighbours": "5 Ni at 2.01 to 2.15 Å", "replaces_atom": 134, "counts_as_the_interface": false, "energy_eV": {"r2SCAN": 0.6, "HSE06": 0.62}}, {"relaxed_in": "r2SCAN", "place": "the interior of NiGe", "sort": "in place of Ge", "height_over_the_boundary_A": 9.8, "neighbours": "5 Ni at 2.02 to 2.15 Å", "replaces_atom": 142, "counts_as_the_interface": false, "energy_eV": {"r2SCAN": 0.63}}], "change_in_an_electrons_potential_energy": {"about": "In r²SCAN, with the dopant on that lowest site: the median over the other atoms in slices of 4 Å, against the deep atoms of Ge.", "height_over_the_boundary_A": [-29, -26, -22, -19, -14, -10, -6, -2, 2, 6, 10, 14, 17], "eV": [0.0, 0.0, 0.0, 0.0, 0.0, 0.01, 0.01, 0.01, -0.07, -0.03, -0.05, -0.05, -0.05]}, "structures": {"about": "Cartesian positions in Å, both relaxed in r²SCAN. The doped one has the lowest site at the interface, and began from PET-MAD's relaxed structure. Atoms count from 1.", "cell": [[-8.0261, 0.0, 0.0], [-4.013, -8.0261, 0.0], [0.0, 0.0, 61.3178]], "boundary_z": 37.63, "held_atoms": [1, 2, 8, 9, 15, 16, 22, 23, 29, 30, 31, 32, 33, 34, 35, 36, 161, 164, 165, 169, 170, 171, 172, 173, 174, 175, 176], "clean": ["Ge -8.327 -8.018 7.884", "Ge -7.975 -6.011 9.213", "Ge -1.960 -1.998 10.627", "Ge -6.022 -8.018 12.041", "Ge -8.028 -4.005 13.458", "Ge -8.022 -1.999 14.876", "Ge -6.016 -6.011 16.294", "Ge -4.314 -8.018 7.884", "Ge -3.962 -6.011 9.213", "Ge -5.973 -1.998 10.627", "Ge -10.035 -8.018 12.041", "Ge -4.015 -4.005 13.458", "Ge -4.009 -1.999 14.876", "Ge -10.029 -6.011 16.294", "Ge -4.315 -4.005 7.884", "Ge -3.962 -1.998 9.213", "Ge -9.986 -6.011 10.627", "Ge -2.009 -4.005 12.041", "Ge -8.028 -8.018 13.458", "Ge -8.022 -6.012 14.875", "Ge -2.003 -1.999 16.295", "Ge -8.328 -4.005 7.884", "Ge -7.975 -1.998 9.213", "Ge -5.973 -6.011 10.627", "Ge -6.022 -4.005 12.041", "Ge -4.015 -8.018 13.458", "Ge -4.009 -6.012 14.875", "Ge -6.016 -1.999 16.295", "H -9.834 -8.018 7.622", "H -7.677 -8.018 6.501", "H -11.690 -8.018 6.501", "H -5.821 -8.017 7.622", "H -5.822 -4.005 7.623", "H -3.665 -4.005 6.501", "H -9.835 -4.005 7.624", "H -7.679 -4.005 6.500", "Ge -6.015 -4.005 17.713", "Ge -4.008 -8.018 19.131", "Ge -4.008 -6.013 20.551", "Ge -6.014 -1.999 21.969", "Ge -10.027 -8.019 23.389", "Ge -4.007 -4.003 24.806", "Ge -4.011 -2.003 26.234", "Ge -10.023 -6.007 27.647", "Ge -1.994 -4.003 29.072", "Ge -8.004 -8.020 30.460", "Ge -2.002 -4.006 17.713", "Ge -8.022 -8.018 19.131", "Ge -8.021 -6.012 20.551", "Ge -2.001 -1.997 21.968", "Ge -6.014 -8.020 23.393", "Ge -8.021 -4.004 24.802", "Ge -8.017 -2.002 26.226", "Ge -6.014 -6.004 27.632", "Ge -6.019 -4.021 29.079", "Ge -4.020 -8.000 30.472", "Ge -6.015 -8.018 17.712", "Ge -8.022 -4.006 19.133", "Ge -8.021 -1.998 20.549", "Ge -6.015 -6.014 21.972", "Ge -6.013 -4.005 23.386", "Ge -4.005 -8.019 24.811", "Ge -4.002 -6.007 26.223", "Ge -6.019 -2.006 27.660", "Ge -10.029 -8.014 29.065", "Ge -4.002 -4.009 30.489", "Ge -10.028 -8.018 17.712", "Ge -4.009 -4.006 19.133", "Ge -4.008 -1.998 20.549", "Ge -10.028 -6.012 21.971", "Ge -2.002 -4.002 23.385", "Ge -8.023 -8.022 24.812", "Ge -8.023 -6.008 26.220", "Ge -1.996 -2.002 27.644", "Ge -6.009 -8.009 29.038", "Ge -8.023 -4.017 30.513", "Ge -8.034 -6.051 31.919", "Ge -1.992 -2.015 33.305", "Ge -2.011 0.002 34.707", "Ge -7.992 -3.668 36.175", "Ge -8.164 -0.377 36.301", "Ge -4.005 -6.008 31.919", "Ge -6.003 -1.899 33.290", "Ge -6.072 -0.025 34.925", "Ge -4.024 -4.022 35.978", "Ge -3.429 -2.050 37.419", "Ge -3.994 -1.988 31.882", "Ge -10.035 -6.097 33.370", "Ge -9.957 -4.063 34.710", "Ge -7.950 -7.972 36.207", "Ge -7.044 -6.281 37.838", "Ge -8.019 -1.973 31.887", "Ge -6.021 -5.994 33.326", "Ge -6.053 -3.903 34.651", "Ge -4.537 -5.991 37.373", "Ni -3.204 -5.627 39.341", "Ni -7.289 -4.038 38.423", "Ni -4.328 -7.911 38.760", "Ni -4.584 -1.475 39.584", "Ge -2.176 -1.241 39.582", "Ge -4.894 -3.820 39.074", "Ge -9.565 -4.264 38.578", "Ge -6.861 -1.760 38.917", "Ni -7.002 -0.674 40.966", "Ni -7.122 -7.166 40.094", "Ni -8.598 -2.871 40.408", "Ni -4.529 -4.414 41.367", "Ge -10.191 -4.484 41.231", "Ge -4.729 -6.772 40.774", "Ge -9.454 -7.114 40.092", "Ge -6.961 -4.830 40.625", "Ni -6.887 -3.663 42.636", "Ni -2.888 -2.164 41.725", "Ni -8.452 -5.973 42.143", "Ni -4.403 -7.430 43.036", "Ge -10.069 -7.528 42.881", "Ge -8.555 -1.749 42.454", "Ge -5.249 -2.107 41.848", "Ge -6.780 -7.850 42.342", "Ni -2.790 -5.189 43.443", "Ge -5.151 -5.120 43.577", "Ni -8.927 -2.122 37.745", "Ni -6.776 -6.695 44.350", "Ni -4.292 -0.951 43.841", "Ni -8.276 -2.455 44.701", "Ge -5.925 -2.504 44.584", "Ge -8.430 -4.795 44.142", "Ge -2.634 -2.848 44.004", "Ni -2.655 -1.679 46.018", "Ni -6.696 -0.182 45.124", "Ni -4.187 -3.954 45.522", "Ni -8.161 -5.463 46.401", "Ge -5.807 -5.525 46.289", "Ge -8.330 -7.805 45.856", "Ge -1.021 -0.128 45.258", "Ge -10.541 -5.875 45.690", "Ni -2.521 -4.713 47.698", "Ni -6.574 -3.202 46.813", "Ni -4.065 -6.998 47.196", "Ni -4.039 -0.470 48.115", "Ge -1.688 -0.535 47.999", "Ge -4.190 -2.807 47.545", "Ge -8.928 -3.136 46.936", "Ge -6.416 -0.868 47.391", "Ni -10.414 -7.730 49.405", "Ni -6.454 -6.233 48.504", "Ni -7.957 -1.975 48.898", "Ni -3.908 -3.528 49.793", "Ge -9.568 -3.552 49.637", "Ge -4.073 -5.838 49.193", "Ge -8.797 -6.158 48.640", "Ge -6.293 -3.890 49.076", "Ni -6.317 -2.745 51.091", "Ni -2.323 -1.271 50.255", "Ni -7.833 -4.985 50.593", "Ni -3.788 -6.484 51.423", "Ge -9.451 -6.551 51.407", "Ge -7.968 -0.801 50.918", "Ge -4.679 -1.190 50.347", "Ge -6.164 -6.933 50.762", "Ni -6.199 -5.740 52.740", "Ni -2.194 -4.256 51.807", "Ni -7.706 -8.019 52.254", "Ni -7.701 -1.494 53.126", "Ge -5.348 -1.563 53.013", "Ge -7.874 -3.815 52.664", "Ge -4.553 -4.171 52.068", "Ge -1.996 -1.959 52.549", "Ni -2.071 -0.742 54.432", "Ni -10.135 -7.265 53.550", "Ni -3.611 -3.020 53.935", "Ni -7.586 -4.522 54.818", "Ge -5.234 -4.591 54.704", "Ge -7.746 -6.860 54.256", "Ge -4.461 -7.197 53.663", "Ge -9.975 -4.928 54.111"], "doped": ["Ge -8.327 -8.018 7.926", "Ge -7.975 -6.011 9.255", "Ge -1.958 -1.992 10.671", "Ge -6.014 -8.010 12.086", "Ge -8.018 -3.993 13.505", "Ge -8.008 -1.985 14.925", "Ge -5.999 -5.993 16.345", "Ge -4.314 -8.018 7.926", "Ge -3.962 -6.011 9.256", "Ge -5.971 -1.992 10.671", "Ge -10.027 -8.010 12.086", "Ge -4.005 -3.993 13.505", "Ge -3.995 -1.985 14.924", "Ge -10.012 -5.993 16.345", "Ge -4.315 -4.005 7.926", "Ge -3.962 -1.998 9.256", "Ge -9.984 -6.005 10.671", "Ge -2.000 -3.997 12.086", "Ge -8.018 -8.006 13.505", "Ge -8.008 -5.998 14.924", "Ge -1.986 -1.980 16.346", "Ge -8.328 -4.005 7.926", "Ge -7.975 -1.998 9.255", "Ge -5.971 -6.005 10.671", "Ge -6.014 -3.997 12.086", "Ge -4.005 -8.006 13.505", "Ge -3.995 -5.998 14.924", "Ge -5.999 -1.980 16.345", "H -9.834 -8.018 7.664", "H -7.677 -8.018 6.543", "H -11.690 -8.018 6.543", "H -5.821 -8.017 7.664", "H -5.822 -4.005 7.665", "H -3.665 -4.005 6.543", "H -9.835 -4.005 7.666", "H -7.679 -4.004 6.542", "Ge -5.994 -3.985 17.765", "Ge -3.985 -7.993 19.185", "Ge -3.980 -5.986 20.607", "Ge -5.985 -1.967 22.026", "Ge -9.992 -7.987 23.448", "Ge -3.970 -3.963 24.868", "Ge -3.969 -1.962 26.300", "Ge -9.981 -5.967 27.709", "Ge -1.944 -3.962 29.134", "Ge -7.957 -7.966 30.528", "Ge -1.981 -3.986 17.765", "Ge -7.999 -7.993 19.186", "Ge -7.993 -5.985 20.607", "Ge -1.972 -1.966 22.025", "Ge -5.979 -7.987 23.450", "Ge -7.985 -3.966 24.865", "Ge -7.977 -1.962 26.289", "Ge -5.971 -5.960 27.696", "Ge -5.973 -3.973 29.142", "Ge -3.972 -7.948 30.553", "Ge -5.994 -7.998 17.765", "Ge -7.999 -3.981 19.186", "Ge -7.993 -1.972 20.605", "Ge -5.985 -5.982 22.030", "Ge -5.979 -3.972 23.447", "Ge -3.969 -7.981 24.871", "Ge -3.962 -5.968 26.285", "Ge -5.977 -1.960 27.724", "Ge -9.985 -7.968 29.135", "Ge -3.952 -3.963 30.547", "Ge -10.007 -7.998 17.764", "Ge -3.986 -3.981 19.187", "Ge -3.980 -1.971 20.605", "Ge -9.998 -5.980 22.029", "Ge -1.967 -3.969 23.445", "Ge -7.986 -7.985 24.872", "Ge -7.981 -5.971 26.282", "Ge -1.952 -1.957 27.712", "Ge -5.960 -7.960 29.110", "Ge -7.974 -3.969 30.579", "Ge -7.976 -5.998 31.993", "Ge -1.950 -1.961 33.384", "Ge -1.937 0.050 34.803", "Ge -7.929 -3.493 36.274", "Ge -8.046 -0.365 36.355", "Ge -3.953 -5.944 31.997", "Ge -5.938 -1.863 33.336", "Ge -6.002 0.024 34.936", "Ge -3.976 -4.023 36.077", "Ge -3.511 -1.962 37.466", "Ge -3.934 -1.943 31.937", "Ge -9.976 -6.016 33.441", "Ge -9.898 -3.989 34.816", "Ge -7.916 -7.858 36.257", "Ge -7.045 -6.128 37.901", "Ge -7.973 -1.928 31.961", "Ge -5.967 -5.942 33.413", "Ge -5.996 -3.842 34.735", "Ge -4.545 -6.045 37.451", "Ni -3.282 -5.485 39.353", "Ni -7.307 -3.817 38.529", "Ni -3.544 -7.929 38.721", "Ni -4.850 -1.411 39.546", "Ge -2.357 -1.199 39.620", "Ge -4.991 -3.724 39.113", "Ge -9.602 -4.138 38.602", "B -7.214 -1.836 39.222", "Ni -7.027 -0.809 40.928", "Ni -7.216 -7.119 40.111", "Ni -8.636 -2.803 40.428", "Ni -4.588 -4.466 41.381", "Ge -10.236 -4.459 41.238", "Ge -4.777 -6.855 40.616", "Ge -9.579 -7.111 39.986", "Ge -7.006 -4.818 40.639", "Ni -6.928 -3.661 42.645", "Ni -2.921 -2.174 41.773", "Ni -8.533 -5.988 42.110", "Ni -4.444 -7.418 42.968", "Ge -10.119 -7.565 42.845", "Ge -8.597 -1.741 42.484", "Ge -5.268 -2.145 41.831", "Ge -6.835 -7.845 42.333", "Ni -2.826 -5.215 43.428", "Ge -5.191 -5.134 43.575", "Ni -8.849 -1.942 37.969", "Ni -6.805 -6.715 44.353", "Ni -4.329 -0.962 43.831", "Ni -8.308 -2.477 44.716", "Ge -5.954 -2.518 44.586", "Ge -8.466 -4.822 44.123", "Ge -2.665 -2.876 44.022", "Ni -2.674 -1.686 46.019", "Ni -6.720 -0.200 45.118", "Ni -4.219 -3.972 45.524", "Ni -8.192 -5.473 46.393", "Ge -5.838 -5.539 46.282", "Ge -8.360 -7.818 45.848", "Ge -1.037 -0.137 45.228", "Ge -10.567 -5.889 45.679", "Ni -2.541 -4.726 47.693", "Ni -6.593 -3.215 46.815", "Ni -4.089 -7.006 47.185", "Ni -4.054 -0.479 48.108", "Ge -1.703 -0.544 47.996", "Ge -4.209 -2.819 47.543", "Ge -8.949 -3.148 46.943", "Ge -6.438 -0.878 47.389", "Ni -10.425 -7.740 49.404", "Ni -6.470 -6.244 48.499", "Ni -7.972 -1.984 48.900", "Ni -3.921 -3.538 49.794", "Ge -9.584 -3.563 49.635", "Ge -4.088 -5.850 49.186", "Ge -8.812 -6.166 48.635", "Ge -6.306 -3.899 49.077", "Ni -6.321 -2.751 51.091", "Ni -2.331 -1.278 50.255", "Ni -7.844 -4.990 50.593", "Ni -3.798 -6.488 51.419", "Ge -9.462 -6.554 51.403", "Ge -7.977 -0.807 50.918", "Ge -4.686 -1.196 50.343", "Ge -6.171 -6.936 50.760", "Ni -6.199 -5.740 52.740", "Ni -2.200 -4.258 51.809", "Ni -7.714 -8.017 52.250", "Ni -7.701 -1.494 53.126", "Ge -5.348 -1.563 53.013", "Ge -7.877 -3.816 52.664", "Ge -4.556 -4.172 52.070", "Ge -1.997 -1.958 52.550", "Ni -2.071 -0.742 54.432", "Ni -10.135 -7.265 53.550", "Ni -3.611 -3.020 53.936", "Ni -7.586 -4.522 54.818", "Ge -5.234 -4.591 54.704", "Ge -7.746 -6.860 54.256", "Ge -4.461 -7.197 53.663", "Ge -9.975 -4.928 54.112"]}, "notes_on_the_results": {"warnings": ["HSE06 puts another of the sites 0.17 eV under r²SCAN's lowest, which the main values keep.", "HSE06 puts another of the sites 0.14 eV under r²SCAN's lowest, which the main values keep.", "In r²SCAN the Fermi level of the clean and doped cells lies at or past a band edge of Ge. Carriers then limit the shift, which depends on the method's gap and the slab's thickness."]}, "run_times": ["r²SCAN relaxation in our DFT code, 40 runs (176 to 177 atoms): 527 to 1,685 s each on 16 vCPUs (AMD EPYC, Intel Xeon).", "search of the dopant's sites with the learned potential PET-MAD (176 atoms): 995 s on 16 vCPUs (AMD EPYC).", "r²SCAN single point in our DFT code, 14 runs (2 to 176 atoms): 5 to 203 s each on 16 vCPUs (AMD EPYC).", "r²SCAN single point in our DFT code, 19 runs (176 to 352 atoms): 300 to 599 s each on 32 vCPUs (AMD EPYC).", "HSE06 single point in our DFT code, 12 runs (176 atoms): 405 to 719 s each on 32 vCPUs (AMD EPYC).", "r²SCAN relaxation in our DFT code, 5 runs (352 atoms): 423 to 977 s each on 60 vCPUs (Intel Xeon).", "r²SCAN band edges of a bulk crystal in our DFT code, 2 runs (2 atoms): 6 to 7 s each on 16 vCPUs (AMD EPYC).", "HSE06 band edges of a bulk crystal in our DFT code (2 atoms): 9 s on 16 vCPUs (AMD EPYC)."]}